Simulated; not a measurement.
{"formula": "Cs2LiNp3O12", "space_group": "R-3m", "property": "Mössbauer parameters", "of": {"nucleus": "237Np"}, "method": {"name": "r²SCAN", "program": "dft", "known_error": "In our tests its isomer shifts missed 6 measured ones by 6 mm/s on average, of a range of 92."}, "notes": ["The parameters are for atoms at rest. They are calculated with harder PAW data than usual. Velocities are for the γ ray of 59.54 keV. The coupling is eQVzz, for the ground level's tabulated quadrupole moment Q of +3886 mb (Stone, IAEA, INDC(NDS)-0833, 2021).", "The isomer shift is against NpAl₂, from the density at the nucleus by a straight line that is fitted to the measured shifts of 6 sites. So few sites, of which only one is in a metal, make the known error itself unsure. The one of Np(VI) was missed by 16 mm/s when it was left out of the fit. We haven't compared this nucleus's calculated couplings with measured ones.", "Spin–orbit coupling is left out, which can move the gradients at and beside Np. In our tests it moved some heavy elements' by next to nothing, and Bi's in Bi₂Se₃ by over half.", "The remaining notes are on the crystal's structure and ground state.", "Where empty 5f levels set the gap, that in r²SCAN can be far narrower than a hybrid functional's, and we haven't tested it against measurement.", "With spin–orbit coupling a gap in r²SCAN is usually too narrow, so it needn't be nearer the real one than the gap without."], "values": {"sites": {"Np": {"isomer_shift_mm_per_s": -80, "quadrupole_coupling_mm_per_s": 225.6, "Vzz_1e21_V_per_m2": 115, "asymmetry": 0.16, "Vzz_axis": "towards a neighbouring O"}}}, "structure": {"cell": {"a": 7.902, "c": 17.429}, "sites": [["Cs", "6c", 0, 0, 0.3764], ["Li", "3a", 0, 0, 0], ["Np", "9d", 0.5, 0, 0.5], ["O", "18h", 0.1291, 0.8709, 0.1922], ["O", "18h", 0.1279, 0.8721, 0.9327]], "relaxed_in": "r²SCAN", "starting_structure": "a calculated one from the Alexandria database"}, "ground_state": {"method": "r²SCAN", "program": "dft", "energy_above_hull_meV_per_atom": 18, "magnetic_order": "none"}, "run_times": {"this_property": ["r²SCAN single point with electric field gradients (18 atoms, 5×5×5 k-mesh, 800 eV cutoff): 2.6 min on 4 vCPUs (Intel Xeon)."]}}